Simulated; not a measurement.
{"subject": "Diffusion of Mg along the Σ7 (321)[-111] symmetric tilt boundary of Mo (bcc)", "series": ["Solutes and the host's own atoms diffusing along the Σ7 (321)[-111] symmetric tilt boundary of Mo (bcc), in which the moving element changes", "Diffusion of Mg along grain boundaries of Mo (bcc), in which the boundary changes", "Diffusion of Mg along the Σ7 (321)[-111] symmetric tilt boundary of metals, in which the host changes"], "method": "Plane-wave PAW r²SCAN, at a cutoff of 450 eV, with no spin–orbit coupling, zero-point energy, tunnelling or entropy. The periodic cell has 150 sites and one defect, 9.3 Å from its images. Its size is fixed, as are the atoms at its second boundary, 12.9 Å away. The perfect crystal's cell has 128 sites, and meshes that are about as dense. A learned potential proposed the defect's forms and the hops between them, some of several atoms at once, within about 4.5 Å of the boundary. An optimiser of ours then relaxed on r²SCAN's forces the forms that might be lowest, and the forms and saddles of the lowest routes, aiming at 0.03 eV/Å, on 4 k-points and with a Gaussian smearing of 0.25 eV. Those runs had no spin. It passed by those of the host's hops that the potential, corrected by the case's DFT results, put about 0.3 eV or more under their route's top. For some lesser hop it found only a path that stays under the route's top, and no saddle. Hops in which atoms pass from site to site in a ring round the cell were left out. Each relaxed hop was traced from end to end, in steps that move no atom by more than about 1 Å, so a short one may have no points but its ends and its top. No frequencies were calculated. Each energy is a single point on 26 k-points, with a search for lower electronic states, extrapolated from a smearing of 0.15 eV. There the program solves a few k-points and interpolates to the rest, and the search's trials take a coarser mesh. The other methods are such single points on r²SCAN's deciding structures, on 26 k-points, scaled to their own volume of Mo: PBEsol (300 eV, lengths × 0.9932) and RPBE (300 eV, lengths × 1.008). Lengths, charges and moments are r²SCAN's. A route is a chain of hops that carries Mg on without end, at least partly along the named direction, and its migration barrier is its highest point over that defect's lowest form. A guest and its vacancy or extra atom travel together, within about half the cell's width, so routes on which they part are left out. Each activation energy counts from the lowest state in its own cell, so where the boundary binds the mover it can have a higher one than the crystal and still carry more. An activation energy adds the cost of forming that defect from the lowest state of Mg in the same cell, with the host's atoms taken from or given to the perfect crystal.", "known_errors": "In random cases without a gap, a second search, twice as hard and on another potential, changed the easiest direction's value by 0.03 eV on average (2% of the mean value), and by over 0.1 eV in 4 of 32, and the other direction's by 0.02 eV on average (1% of the mean value), and by over 0.1 eV in 3 of 32. In tests, mostly of metals' grain boundaries, a new search in a cell of about twice the area changed the easiest direction's value by 0.15 eV on average (8% of the mean value), and by over 0.1 eV in 7 of 12, and the other direction's by 0.13 eV on average (6% of the mean value), and by over 0.1 eV in 3 of 11. One ordered boundary or interface at 0 K isn't a real one, which is more disordered and has many routes.", "lab_check": "This sort missed its lab check, of activation energies in metals. Differences between guests in one metal were off by 0.41 eV, or 148% of their measured size. Differences between metals' self-diffusion were off by 0.50 eV, or 54% of their measured size. Most guests' measurements are of the triple product, which includes segregation, and were compared with the route's top over the guest in the perfect crystal. The median of three of our higher-energy boundaries stood for a polycrystal. Each was taken in its easiest direction, though a real polycrystal needs the harder ones too.", "clean_boundary": {"method": "r²SCAN", "crystal": "bcc", "sigma": 7, "disorientation_deg": 38.21, "energy_J_m2": 1.988, "excess_volume_A": 0.24, "work_of_separation_J_m2": 4.53, "roomiest_hole_radius_A": 2.08, "roomiest_hole_radius_in_the_bulk_A": 1.76, "repeat_in_coincidence_cells": 1, "found_by": "A search of 2,444 trials on interatomic potentials, ranked by the learned PET-MAD, varied the grains' slide, the boundary's number of atoms and its repeat, at the crystal's composition. r²SCAN relaxed the lowest candidates, and this is the lowest of those that ended soundly, or the simplest that ties with it."}, "doubts": ["Some of these results are doubtful; see the notes after them."], "in_the_perfect_crystal": [{"defect": "Mg on a site", "searched": {"PET-MAD": {"starts": 5, "forms": 1}, "r²SCAN": {"forms": 1}}, "forms": [{"form": "A", "Mg": {"neighbours_A": {"Mo": [2.78, 2.78, 2.78, 2.78, 2.78, 2.78, 2.78, 2.78, 3.12, 3.12, 3.12, 3.12, 3.12, 3.12]}, "next_atom_beyond_those_A": 4.46, "Voronoi_volume_A3": 16.1, "from_the_nearest_Mo_site_A": 0.0, "Bader_charge_e": 1.56}, "over_the_lowest_form_eV": {"r²SCAN": 0.0}}], "lowest_form_over_the_lowest_state_of_Mg_here_eV": {"r²SCAN": 0.0, "PBEsol": 0.0, "RPBE": 0.0}}, {"defect": "Mg in place of Mo, with one Mo vacancy", "searched": {"PET-MAD": {"starts": 25, "forms": 6, "paths": 12}, "r²SCAN": {"forms": 2, "paths": 2}}, "forms": [{"form": "A", "Mg": {"neighbours_A": {"Mo": [2.75, 2.75, 2.75, 2.82, 2.82, 2.82, 2.93, 3.03, 3.03, 3.03, 3.22, 3.22, 3.22]}, "next_atom_beyond_those_A": 4.27, "Voronoi_volume_A3": 18.2, "from_the_nearest_Mo_site_A": 0.19, "Bader_charge_e": 1.55}, "emptiest_Mo_site_before_it_was_emptied": {"neighbours_A": {"Mo": [2.73, 2.73, 2.73, 2.73, 2.73, 2.73, 2.73, 2.73, 3.15, 3.15, 3.15, 3.15, 3.15, 3.15]}, "next_atom_beyond_those_A": 4.46, "Voronoi_volume_A3": 15.6}, "nearest_atom_to_that_site_now_A": 2.54, "Mg_to_that_A": 2.54, "over_the_lowest_form_eV": {"r²SCAN": 0.0}}, {"form": "B", "Mg": {"neighbours_A": {"Mo": [2.78, 2.78, 2.78, 2.78, 2.78, 2.78, 2.78, 2.78, 3.11, 3.11, 3.11, 3.12, 3.13, 3.13]}, "next_atom_beyond_those_A": 4.45, "Voronoi_volume_A3": 16.2, "from_the_nearest_Mo_site_A": 0.01, "Bader_charge_e": 1.56}, "emptiest_Mo_site_before_it_was_emptied": {"neighbours_A": {"Mo": [2.73, 2.73, 2.73, 2.73, 2.73, 2.73, 2.73, 2.73, 3.15, 3.15, 3.15, 3.15, 3.15, 3.15]}, "next_atom_beyond_those_A": 4.46, "Voronoi_volume_A3": 15.6}, "nearest_atom_to_that_site_now_A": 2.68, "Mg_to_that_A": 4.45, "over_the_lowest_form_eV": {"r²SCAN": 0.2}}], "lowest_form_over_the_lowest_state_of_Mg_here_eV": {"r²SCAN": 2.92, "PBEsol": 2.84, "RPBE": 2.62}, "main_hops": [{"hop": 1, "between_forms": ["A", "A"], "atoms_that_move_A": [["Mg", 2.35]], "Mg_at_the_top": {"neighbours_A": {"Mo": [2.71, 2.71, 2.71, 2.71, 2.71, 2.71]}, "next_atom_beyond_those_A": 3.38, "Voronoi_volume_A3": 19.9, "Bader_charge_e": 1.54}, "top_over_its_two_ends_eV": {"r²SCAN": [0.64, 0.64]}, "top_over_the_lowest_form_eV": {"r²SCAN": 0.64}}, {"hop": 2, "between_forms": ["A", "B"], "atoms_that_move_A": [["Mo", 2.66]], "Mo_at_the_top": {"neighbours_A": {"Mo": [2.65, 2.66, 2.66, 2.69, 2.69, 2.7]}, "next_atom_beyond_those_A": 3.14, "Voronoi_volume_A3": 19.2, "Bader_charge_e": 0.04}, "top_over_its_two_ends_eV": {"r²SCAN": [1.4, 1.2]}, "top_over_the_lowest_form_eV": {"r²SCAN": 1.4}}], "lowest_route_in_any_direction": {"hops_in_a_repeat": 7, "repeat_A": 2.74, "highest_hop": 2, "migration_barrier_eV": {"r²SCAN": 1.4, "PBEsol": 1.31, "RPBE": 1.24}}}, {"defect": "Mg as an interstitial, or on a site beside an interstitial Mo atom", "not_calculated": "The learned potential put this defect's forms, and any routes that it found, over 1 eV above another's."}], "at_the_boundary": [{"defect": "Mg on a site", "searched": {"PET-MAD": {"starts": 26, "forms": 10}, "r²SCAN": {"forms": 1}}, "forms": [{"form": "A", "Mg": {"height_A": 0.69, "neighbours_A": {"Mo": [2.79, 2.84, 2.85, 2.89, 2.9, 3.06, 3.07, 3.13, 3.17, 3.22, 3.22, 3.4, 3.44, 3.51]}, "next_atom_beyond_those_A": 3.58, "Voronoi_volume_A3": 19.4, "from_the_nearest_Mo_site_A": 0.28, "Bader_charge_e": 1.56}, "over_the_lowest_form_eV": {"r²SCAN": 0.0}}], "lowest_form_over_the_lowest_state_of_Mg_here_eV": {"r²SCAN": 0.0, "PBEsol": 0.0, "RPBE": 0.0}}, {"defect": "Mg in place of Mo, with one Mo vacancy", "searched": {"PET-MAD": {"starts": 292, "forms": 293, "paths": 882}, "r²SCAN": {"forms": 31, "paths": 19, "further_tops_looked_at": 22}}, "forms": [{"form": "A", "Mg": {"height_A": 0.62, "neighbours_A": {"Mo": [2.83, 2.94, 2.96, 2.97, 3.02, 3.1, 3.12, 3.16, 3.18, 3.26, 3.26, 3.38, 3.42, 3.58, 3.61]}, "next_atom_beyond_those_A": 4.03, "Voronoi_volume_A3": 21.0, "from_the_nearest_Mo_site_A": 0.47, "Bader_charge_e": 1.55}, "emptiest_Mo_site_before_it_was_emptied": {"height_A": 0.54, "neighbours_A": {"Mo": [2.5, 2.57, 2.64, 2.73, 2.73, 2.73, 2.77, 2.94, 3.05, 3.05, 3.09, 3.14]}, "next_atom_beyond_those_A": 3.86, "Voronoi_volume_A3": 15.5}, "nearest_atom_to_that_site_now_A": 2.26, "Mg_to_that_A": 2.35, "over_the_lowest_form_eV": {"r²SCAN": 0.0}}, {"form": "B", "Mg": {"height_A": 0.73, "neighbours_A": {"Mo": [2.76, 2.79, 2.81, 2.81, 2.82, 2.85, 2.86, 2.88, 3.09, 3.1, 3.12, 3.13, 3.3]}, "next_atom_beyond_those_A": 3.82, "Voronoi_volume_A3": 17.2, "from_the_nearest_Mo_site_A": 0.09, "Bader_charge_e": 1.54}, "emptiest_Mo_site_before_it_was_emptied": {"height_A": 1.78, "neighbours_A": {"Mo": [2.5, 2.59, 2.65, 2.7, 2.73, 2.73, 2.76, 2.94, 3.05, 3.05, 3.1, 3.24]}, "next_atom_beyond_those_A": 3.7, "Voronoi_volume_A3": 15.7}, "nearest_atom_to_that_site_now_A": 2.21, "Mg_to_that_A": 5.15, "over_the_lowest_form_eV": {"r²SCAN": 0.73}}, {"form": "C", "Mg": {"height_A": 0.73, "neighbours_A": {"Mo": [2.73, 2.77, 2.78, 2.81, 2.84, 2.84, 2.87, 2.88, 3.1, 3.1, 3.1, 3.13]}, "next_atom_beyond_those_A": 3.81, "Voronoi_volume_A3": 17.2, "from_the_nearest_Mo_site_A": 0.12, "Bader_charge_e": 1.53}, "emptiest_Mo_site_before_it_was_emptied": {"height_A": 1.78, "neighbours_A": {"Mo": [2.5, 2.59, 2.65, 2.7, 2.73, 2.73, 2.76, 2.94, 3.05, 3.05, 3.1, 3.24]}, "next_atom_beyond_those_A": 3.7, "Voronoi_volume_A3": 15.7}, "nearest_atom_to_that_site_now_A": 2.22, "Mg_to_that_A": 3.36, "over_the_lowest_form_eV": {"r²SCAN": 0.94}}, {"form": "D", "Mg": {"height_A": 0.71, "neighbours_A": {"Mo": [2.7, 2.79, 2.86, 2.92, 2.95, 2.96, 2.97, 2.98, 3.04, 3.14, 3.33]}, "next_atom_beyond_those_A": 3.54, "Voronoi_volume_A3": 19.9, "from_the_nearest_Mo_site_A": 0.42, "Bader_charge_e": 1.53}, "emptiest_Mo_site_before_it_was_emptied": {"height_A": 0.75, "neighbours_A": {"Mo": [2.69, 2.73, 2.73, 2.76, 2.76, 2.77, 2.79, 2.81, 3.14, 3.14, 3.14, 3.21, 3.24]}, "next_atom_beyond_those_A": 3.9, "Voronoi_volume_A3": 16.4}, "nearest_atom_to_that_site_now_A": 2.32, "Mg_to_that_A": 2.32, "over_the_lowest_form_eV": {"r²SCAN": 1.29}}, {"form": "E", "Mg": {"height_A": 0.71, "neighbours_A": {"Mo": [2.79, 2.79, 2.79, 2.82, 2.85, 2.93, 2.97, 3.05, 3.15, 3.33, 3.33, 3.4, 3.56]}, "next_atom_beyond_those_A": 4.13, "Voronoi_volume_A3": 20.0, "from_the_nearest_Mo_site_A": 0.35, "Bader_charge_e": 1.53}, "emptiest_Mo_site_before_it_was_emptied": {"height_A": 0.75, "neighbours_A": {"Mo": [2.69, 2.73, 2.73, 2.76, 2.76, 2.77, 2.79, 2.81, 3.14, 3.14, 3.14, 3.21, 3.24]}, "next_atom_beyond_those_A": 3.9, "Voronoi_volume_A3": 16.4}, "nearest_atom_to_that_site_now_A": 2.39, "Mg_to_that_A": 2.39, "over_the_lowest_form_eV": {"r²SCAN": 1.43}}, {"form": "F", "Mg": {"height_A": 0.54, "neighbours_A": {"Mo": [2.58, 2.6, 2.72, 2.75, 2.75, 2.77, 2.77, 2.85, 2.98, 3.03, 3.04, 3.2]}, "next_atom_beyond_those_A": 3.82, "Voronoi_volume_A3": 15.8, "from_the_nearest_Mo_site_A": 0.05, "Bader_charge_e": 1.53}, "emptiest_Mo_site_before_it_was_emptied": {"height_A": 0.75, "neighbours_A": {"Mo": [2.69, 2.73, 2.73, 2.76, 2.76, 2.77, 2.79, 2.81, 3.14, 3.14, 3.14, 3.21, 3.24]}, "next_atom_beyond_those_A": 3.9, "Voronoi_volume_A3": 16.4}, "nearest_atom_to_that_site_now_A": 2.59, "Mg_to_that_A": 5.04, "over_the_lowest_form_eV": {"r²SCAN": 1.71}}, {"form": "G", "Mg": {"height_A": 0.53, "neighbours_A": {"Mo": [2.57, 2.62, 2.71, 2.74, 2.76, 2.78, 2.79, 2.92, 2.98, 3.05, 3.07, 3.17]}, "next_atom_beyond_those_A": 3.84, "Voronoi_volume_A3": 16.0, "from_the_nearest_Mo_site_A": 0.03, "Bader_charge_e": 1.53}, "emptiest_Mo_site_before_it_was_emptied": {"height_A": 2.34, "neighbours_A": {"Mo": [2.65, 2.69, 2.72, 2.73, 2.73, 2.81, 2.83, 3.05, 3.14, 3.15, 3.2, 3.25]}, "next_atom_beyond_those_A": 3.42, "Voronoi_volume_A3": 17.1}, "nearest_atom_to_that_site_now_A": 2.5, "Mg_to_that_A": 4.71, "over_the_lowest_form_eV": {"r²SCAN": 2.02}}], "lowest_form_over_the_lowest_state_of_Mg_here_eV": {"r²SCAN": 1.25, "PBEsol": 1.24, "RPBE": 1.14}, "main_hops": [{"hop": 1, "between_forms": ["D", "E"], "atoms_that_move_A": [["Mg", 1.98]], "Mg_at_the_top": {"height_A": 0.66, "neighbours_A": {"Mo": [2.74, 2.78, 2.78, 2.79, 2.9, 2.93, 3.07, 3.15, 3.26]}, "next_atom_beyond_those_A": 3.56, "Voronoi_volume_A3": 21.0, "Bader_charge_e": 1.52}, "top_over_its_two_ends_eV": {"r²SCAN": [0.23, 0.09]}, "top_over_the_lowest_form_eV": {"r²SCAN": 1.53}}, {"hop": 2, "between_forms": ["one that isn't listed", "C"], "atoms_that_move_A": [["Mo", 2.61]], "Mo_at_the_top": {"height_A": 1.8, "neighbours_A": {"Mo": [2.42, 2.48, 2.55, 2.69, 2.91], "Mg": [2.81]}, "next_atom_beyond_those_A": 3.14, "Voronoi_volume_A3": 18.3, "Bader_charge_e": -0.18}, "top_over_the_lowest_form_eV": {"r²SCAN": 1.84}}, {"hop": 3, "between_forms": ["one that isn't listed", "E"], "atoms_that_move_A": [["Mo", 2.64]], "Mo_at_the_top": {"height_A": 0.14, "neighbours_A": {"Mo": [2.46, 2.55, 2.56, 2.72, 2.83, 2.97]}, "next_atom_beyond_those_A": 3.13, "Voronoi_volume_A3": 18.5, "Bader_charge_e": 0.02}, "top_over_the_lowest_form_eV": {"r²SCAN": 1.88}}, {"hop": 4, "between_forms": ["B", "C"], "atoms_that_move_A": [["Mo", 2.65]], "Mo_at_the_top": {"height_A": 1.78, "neighbours_A": {"Mo": [2.38, 2.53, 2.56, 2.63, 2.81]}, "next_atom_beyond_those_A": 3.08, "Voronoi_volume_A3": 18.6, "Bader_charge_e": 0.01}, "top_over_its_two_ends_eV": {"r²SCAN": [1.18, 0.97]}, "top_over_the_lowest_form_eV": {"r²SCAN": 1.9}}, {"hop": 5, "between_forms": ["one that isn't listed", "one that isn't listed"], "atoms_that_move_A": [["Mo", 2.76]], "Mo_at_the_top": {"height_A": 1.49, "neighbours_A": {"Mo": [2.5, 2.61, 2.7, 2.74, 2.78, 2.91]}, "next_atom_beyond_those_A": 3.32, "Voronoi_volume_A3": 20.5, "Bader_charge_e": 0.06}, "top_over_the_lowest_form_eV": {"r²SCAN": 2.27}}, {"hop": 6, "between_forms": ["A", "F"], "atoms_that_move_A": [["Mo", 2.75], ["Mg", 2.31]], "Mg_at_the_top": {"height_A": 0.54, "neighbours_A": {"Mo": [2.69, 2.71, 2.73, 2.79, 2.8, 2.88, 2.96, 2.96]}, "next_atom_beyond_those_A": 3.29, "Voronoi_volume_A3": 18.8, "Bader_charge_e": 1.51}, "top_over_its_two_ends_eV": {"r²SCAN": [2.3, 0.59]}, "top_over_the_lowest_form_eV": {"r²SCAN": 2.3}}, {"hop": 7, "between_forms": ["G", "one that isn't listed"], "atoms_that_move_A": [["Mo", 2.42]], "Mo_at_the_top": {"height_A": 1.65, "neighbours_A": {"Mo": [2.51, 2.59, 2.72, 2.74, 3.01, 3.02, 3.15], "Mg": [3.03]}, "next_atom_beyond_those_A": 3.36, "Voronoi_volume_A3": 19.9, "Bader_charge_e": -0.02}, "top_over_the_lowest_form_eV": {"r²SCAN": 2.31}}, {"hop": 8, "between_forms": ["F", "G"], "atoms_that_move_A": [["Mo", 2.5]], "Mo_at_the_top": {"height_A": 1.34, "neighbours_A": {"Mo": [2.65, 2.67, 2.7, 2.85, 2.86, 2.9, 3.1]}, "next_atom_beyond_those_A": 3.38, "Voronoi_volume_A3": 20.5, "Bader_charge_e": 0.08}, "top_over_its_two_ends_eV": {"r²SCAN": [0.66, 0.34]}, "top_over_the_lowest_form_eV": {"r²SCAN": 2.36}}], "lowest_route_along_[-111]": {"hops_in_a_repeat": 7, "repeat_A": {"[-111]": 2.73, "[1-45]": 0.0}, "highest_hop": 4, "migration_barrier_eV": {"r²SCAN": 1.9, "PBEsol": 1.89, "RPBE": 1.81}}, "lowest_route_along_[1-45]": {"hops_in_a_repeat": 29, "repeat_A": {"[-111]": 1.82, "[1-45]": 6.81}, "highest_hop": 8, "migration_barrier_eV": {"r²SCAN": 2.36, "PBEsol": 2.35, "RPBE": 2.25}}}, {"defect": "Mg as an interstitial, or on a site beside an interstitial Mo atom", "searched": {"PET-MAD": {"starts": 221, "forms": 64, "paths": 974}, "r²SCAN": {"forms": 42, "paths": 17, "further_tops_looked_at": 41}}, "forms": [{"form": "A", "Mg": {"height_A": 0.73, "neighbours_A": {"Mo": [2.81, 2.85, 2.86, 2.87, 2.88, 2.89, 2.91, 2.94, 3.0, 3.14, 3.15, 3.18, 3.33, 3.37]}, "next_atom_beyond_those_A": 3.89, "Voronoi_volume_A3": 18.0, "from_the_nearest_Mo_site_A": 0.15, "Bader_charge_e": 1.55}, "Mo_atom_farthest_off_a_site": {"height_A": 0.63, "neighbours_A": {"Mo": [2.29, 2.42, 2.51, 2.68, 2.68, 2.72, 2.86]}, "next_atom_beyond_those_A": 2.98, "Voronoi_volume_A3": 14.9, "from_the_nearest_Mo_site_A": 1.65}, "Mg_to_that_A": 3.0, "host_atoms_well_off_their_sites": 1, "over_the_lowest_form_eV": {"r²SCAN": 0.0}}, {"form": "B", "Mg": {"height_A": 0.76, "neighbours_A": {"Mo": [2.79, 2.85, 2.87, 2.88, 2.95, 3.02, 3.06, 3.09, 3.13, 3.16, 3.29, 3.41, 3.47, 3.49]}, "next_atom_beyond_those_A": 3.59, "Voronoi_volume_A3": 19.5, "from_the_nearest_Mo_site_A": 0.2, "Bader_charge_e": 1.56}, "Mo_atom_farthest_off_a_site": {"height_A": 0.6, "neighbours_A": {"Mo": [2.28, 2.4, 2.51, 2.64, 2.69, 2.77]}, "next_atom_beyond_those_A": 2.93, "Voronoi_volume_A3": 14.8, "from_the_nearest_Mo_site_A": 1.63}, "Mg_to_that_A": 3.02, "host_atoms_well_off_their_sites": 1, "over_the_lowest_form_eV": {"r²SCAN": 0.03}}, {"form": "C", "Mg": {"height_A": 0.7, "neighbours_A": {"Mo": [2.79, 2.83, 2.86, 2.87, 2.97, 3.1, 3.12, 3.14, 3.17, 3.19, 3.24, 3.26, 3.41, 3.5]}, "next_atom_beyond_those_A": 3.67, "Voronoi_volume_A3": 19.6, "from_the_nearest_Mo_site_A": 0.29, "Bader_charge_e": 1.56}, "Mo_atom_farthest_off_a_site": {"height_A": 0.6, "neighbours_A": {"Mo": [2.27, 2.43, 2.5, 2.65, 2.68, 2.72, 2.87]}, "next_atom_beyond_those_A": 2.97, "Voronoi_volume_A3": 14.7, "from_the_nearest_Mo_site_A": 1.62}, "Mg_to_that_A": 3.19, "host_atoms_well_off_their_sites": 1, "over_the_lowest_form_eV": {"r²SCAN": 0.06}}, {"form": "D", "Mg": {"height_A": 0.63, "neighbours_A": {"Mo": [2.34, 2.43, 2.56, 2.67, 2.69, 2.7, 2.85, 2.95]}, "next_atom_beyond_those_A": 3.05, "Voronoi_volume_A3": 15.1, "from_the_nearest_Mo_site_A": 1.64, "Bader_charge_e": 1.49}, "over_the_lowest_form_eV": {"r²SCAN": 0.49}}, {"form": "E", "Mg": {"height_A": 0.54, "neighbours_A": {"Mo": [2.58, 2.64, 2.7, 2.78, 2.79, 2.8, 2.84, 2.93, 3.01, 3.07, 3.08, 3.16]}, "next_atom_beyond_those_A": 3.82, "Voronoi_volume_A3": 16.4, "from_the_nearest_Mo_site_A": 0.03, "Bader_charge_e": 1.53}, "Mo_atom_farthest_off_a_site": {"height_A": 0.62, "neighbours_A": {"Mo": [2.29, 2.42, 2.51, 2.66, 2.67, 2.69, 2.82]}, "next_atom_beyond_those_A": 2.98, "Voronoi_volume_A3": 14.8, "from_the_nearest_Mo_site_A": 1.65}, "Mg_to_that_A": 4.98, "host_atoms_well_off_their_sites": 1, "over_the_lowest_form_eV": {"r²SCAN": 0.52}}, {"form": "F", "Mg": {"height_A": 0.6, "neighbours_A": {"Mo": [2.62, 2.64, 2.65, 2.69, 2.73, 2.79, 2.84, 2.96, 2.96, 3.05, 3.07, 3.12, 3.12]}, "next_atom_beyond_those_A": 4.2, "Voronoi_volume_A3": 15.7, "from_the_nearest_Mo_site_A": 0.11, "Bader_charge_e": 1.54}, "Mo_atom_farthest_off_a_site": {"height_A": 0.62, "neighbours_A": {"Mo": [2.3, 2.44, 2.47, 2.63, 2.66, 2.8], "Mg": [2.69]}, "next_atom_beyond_those_A": 3.06, "Voronoi_volume_A3": 14.8, "from_the_nearest_Mo_site_A": 1.66}, "Mg_to_that_A": 2.69, "host_atoms_well_off_their_sites": 1, "over_the_lowest_form_eV": {"r²SCAN": 0.6}}], "lowest_form_over_the_lowest_state_of_Mg_here_eV": {"r²SCAN": 1.62, "PBEsol": 1.62, "RPBE": 1.53}, "main_hops": [{"hop": 1, "between_forms": ["D", "D"], "atoms_that_move_A": [["Mg", 2.73]], "Mg_at_the_top": {"height_A": 0.6, "neighbours_A": {"Mo": [2.37, 2.5, 2.53, 2.56, 2.57, 2.64]}, "next_atom_beyond_those_A": 2.98, "Voronoi_volume_A3": 15.3, "Bader_charge_e": 1.48}, "top_over_its_two_ends_eV": {"r²SCAN": [0.35, 0.35]}, "top_over_the_lowest_form_eV": {"r²SCAN": 0.84}}, {"hop": 2, "between_forms": ["one that isn't listed", "one that isn't listed"], "atoms_that_move_A": [["Mo", 2.69], ["Mg", 2.59], ["Mo", 2.41], ["Mo", 1.59], ["Mo", 1.47]], "Mg_at_the_top": {"height_A": 1.51, "neighbours_A": {"Mo": [2.49, 2.49, 2.61, 2.69, 2.71, 2.88, 2.9]}, "next_atom_beyond_those_A": 3.21, "Voronoi_volume_A3": 16.6, "Bader_charge_e": 1.48}, "top_over_the_lowest_form_eV": {"r²SCAN": 2.85}}, {"hop": 3, "between_forms": ["D", "E"], "atoms_that_move_A": [["Mo", 2.76], ["Mo", 2.64], ["Mg", 2.52]], "Mg_at_the_top": {"height_A": 0.09, "neighbours_A": {"Mo": [2.44, 2.54, 2.59, 2.68, 2.84, 2.87, 2.87, 2.91, 2.93]}, "next_atom_beyond_those_A": 3.37, "Voronoi_volume_A3": 16.6, "Bader_charge_e": 1.5}, "top_over_its_two_ends_eV": {"r²SCAN": [2.42, 2.39]}, "top_over_the_lowest_form_eV": {"r²SCAN": 2.91}}, {"hop": 4, "between_forms": ["E", "F"], "atoms_that_move_A": [["Mo", 2.63], ["Mo", 2.61], ["Mo", 2.29]], "Mo_at_the_top": {"height_A": 1.45, "neighbours_A": {"Mo": [2.4, 2.43, 2.45, 2.64, 2.73, 2.84, 2.91, 3.01, 3.04], "Mg": [2.66]}, "next_atom_beyond_those_A": 3.36, "Voronoi_volume_A3": 14.6, "Bader_charge_e": -0.29}, "top_over_its_two_ends_eV": {"r²SCAN": [2.44, 2.37]}, "top_over_the_lowest_form_eV": {"r²SCAN": 2.97}}], "lowest_route_along_[-111]": {"hops_in_a_repeat": 1, "repeat_A": {"[-111]": 2.73, "[1-45]": 0.0}, "highest_hop": 1, "migration_barrier_eV": {"r²SCAN": 0.84, "PBEsol": 0.88, "RPBE": 0.9}}, "lowest_route_along_[1-45]": {"hops_in_a_repeat": 10, "repeat_A": {"[-111]": 4.55, "[1-45]": 6.81}, "highest_hop": 4, "migration_barrier_eV": {"r²SCAN": 2.97, "PBEsol": 3.0, "RPBE": 2.86}}}], "result": {"in the perfect crystal": {"carried_in_r²SCAN_by": "Mg in place of Mo, with one Mo vacancy", "activation_energy_eV": {"r²SCAN": 4.31, "PBEsol": 4.15, "RPBE": 3.86}}, "along [-111]": {"carried_in_r²SCAN_by": "Mg as an interstitial, or on a site beside an interstitial Mo atom", "activation_energy_eV": {"r²SCAN": 2.46, "PBEsol": 2.49, "RPBE": 2.43}}, "along [1-45]": {"carried_in_r²SCAN_by": "Mg in place of Mo, with one Mo vacancy", "activation_energy_eV": {"r²SCAN": 3.62, "PBEsol": 3.59, "RPBE": 3.39}}, "segregation_energy_eV_negative_if_bound": {"r²SCAN": -0.5, "PBEsol": -0.48, "RPBE": -0.51}, "easiest_top_over_the_lowest_state_in_the_perfect_crystal_eV": {"r²SCAN": 1.96, "PBEsol": 2.01, "RPBE": 1.92}, "easiest_direction_less_the_perfect_crystal_eV": {"r²SCAN": -1.86, "PBEsol": -1.65, "RPBE": -1.44}, "agreement": "The methods agree on the sign. In r²SCAN, PBEsol and RPBE the activation energy is lower along the boundary. They span 0.42 eV, or 23% of the largest.", "with_the_segregation_energy_counted": {"about": "That difference plus the segregation energy is the change in the activation energy of the flux of Mg, while it's dilute and in equilibrium with the perfect crystal. A strongly bound one soon fills its sites, and then gains less.", "easiest_direction_less_the_perfect_crystal_eV": {"r²SCAN": -2.36, "PBEsol": -2.14, "RPBE": -1.94}, "agreement": "The methods agree on the sign. In r²SCAN, PBEsol and RPBE that flux has a lower activation energy along the boundary. They span 0.42 eV, or 18% of the largest."}, "log10_rates": {"about": "The common logarithm of (kT/h) exp(−E/kT), per second, with that activation energy as E. The prefactor is assumed, and entropies and correlation are left out, so it may be off by a few powers of ten.", "at_100_C": {"easiest direction": {"r²SCAN": -20.3, "PBEsol": -20.7, "RPBE": -19.9, "spread": 0.8}, "perfect crystal": {"r²SCAN": -45.3, "PBEsol": -43.2, "RPBE": -39.2, "spread": 6.1}}, "at_400_C": {"easiest direction": {"r²SCAN": -5.3, "PBEsol": -5.5, "RPBE": -5.0, "spread": 0.5}, "perfect crystal": {"r²SCAN": -19.1, "PBEsol": -17.9, "RPBE": -15.8, "spread": 3.3}}}}, "structures": {"of": "Mg as an interstitial, or on a site beside an interstitial Mo atom, at the boundary, relaxed in r²SCAN", "cell_A": [[7.2764, 6.8065, 0.0], [-6.3669, 6.8065, 0.0], [0.0, 0.0, 25.7458]], "boundary_at_z_A": 12.87, "symbols": "Mo Mo Mo Mo Mo Mo Mo Mo Mo Mo Mo Mo Mo Mo Mo Mo Mo Mo Mo Mo Mo Mo Mo Mo Mo Mo Mo Mo Mo Mo Mo Mo Mo Mo Mo Mo Mo Mo Mo Mo Mo Mo Mo Mo Mo Mo Mo Mo Mo Mo Mo Mo Mo Mo Mo Mo Mo Mo Mo Mo Mo Mo Mo Mo Mo Mo Mo Mo Mo Mo Mo Mo Mo Mo Mo Mo Mo Mo Mo Mo Mo Mo Mo Mo Mo Mo Mo Mo Mo Mo Mo Mo Mo Mo Mo Mo Mo Mo Mo Mo Mo Mo Mo Mo Mo Mo Mo Mo Mo Mo Mo Mo Mo Mo Mo Mo Mo Mo Mo Mo Mo Mo Mo Mo Mo Mo Mo Mo Mo Mo Mo Mo Mo Mo Mo Mo Mo Mo Mo Mo Mo Mo Mo Mo Mo Mo Mo Mo Mo Mo Mg", "lowest_form_A": [[-1.8, 7.96, 0.54], [-2.78, 10.48, 0.94], [-3.6, 8.12, 23.96], [-3.68, 12.5, 25.0], [1.83, 1.16, 0.54], [0.86, 3.67, 0.94], [0.04, 1.31, 23.96], [-0.04, 5.7, 25.0], [0.92, 7.96, 0.54], [-0.05, 10.48, 0.94], [-0.87, 8.12, 23.96], [-0.95, 12.5, 25.0], [3.65, 7.96, 0.54], [2.68, 10.48, 0.94], [1.86, 8.12, 23.96], [1.78, 12.5, 25.0], [6.38, 7.96, 0.54], [5.41, 10.48, 0.94], [4.58, 8.12, 23.96], [4.51, 12.5, 25.0], [-3.64, 12.81, 2.02], [-3.64, 8.51, 2.87], [-1.82, 10.89, 3.61], [-2.74, 13.32, 4.51], [-2.73, 8.97, 5.33], [-3.63, 11.39, 6.15], [-3.64, 7.03, 7.0], [-1.82, 9.46, 7.88], [-2.71, 11.86, 8.66], [-2.73, 7.54, 9.52], [-3.59, 9.9, 10.49], [-1.83, 12.31, 11.07], [-1.73, 7.94, 12.12], [-3.69, 12.42, 13.42], [-2.74, 9.95, 13.84], [-1.84, 7.64, 14.95], [-1.84, 11.91, 15.8], [-3.67, 9.53, 16.56], [-2.74, 7.1, 17.46], [-2.74, 11.45, 18.28], [-1.84, 9.04, 19.1], [-1.84, 13.4, 19.96], [-3.64, 10.98, 20.83], [-2.73, 8.57, 21.6], [-2.74, 12.9, 22.46], [-1.83, 10.53, 23.43], [-0.0, 6.01, 2.02], [-0.01, 1.7, 2.87], [1.82, 4.09, 3.61], [0.9, 6.52, 4.49], [0.91, 2.16, 5.32], [0.01, 4.58, 6.14], [0.0, 0.22, 7.0], [1.84, 2.64, 7.83], [0.94, 5.06, 8.64], [0.94, 0.7, 9.51], [0.15, 3.1, 10.32], [1.81, 5.56, 11.06], [1.88, 1.13, 12.1], [-0.04, 5.62, 13.43], [0.91, 3.12, 13.92], [1.79, 0.81, 14.96], [1.8, 5.1, 15.79], [0.01, 2.71, 16.64], [0.9, 0.29, 17.48], [0.9, 4.66, 18.3], [1.81, 2.23, 19.12], [1.8, 6.59, 19.96], [-0.0, 4.17, 20.83], [0.9, 1.76, 21.6], [0.9, 6.1, 22.46], [1.81, 3.72, 23.43], [-0.92, 12.81, 2.02], [-0.92, 8.51, 2.87], [0.91, 10.89, 3.61], [-0.01, 13.33, 4.5], [-0.01, 8.96, 5.34], [-0.9, 11.39, 6.16], [-0.9, 7.04, 7.0], [0.9, 9.46, 7.88], [0.03, 11.86, 8.68], [0.02, 7.55, 9.51], [-0.89, 9.92, 10.49], [0.9, 12.32, 11.09], [0.9, 7.93, 12.12], [-0.96, 12.5, 13.41], [0.0, 9.97, 13.86], [0.87, 7.61, 14.92], [0.88, 11.93, 15.81], [-0.95, 9.54, 16.54], [-0.01, 7.1, 17.45], [-0.02, 11.45, 18.29], [0.88, 9.03, 19.1], [0.9, 13.4, 19.97], [-0.92, 10.97, 20.82], [-0.01, 8.57, 21.59], [-0.01, 12.9, 22.46], [0.9, 10.53, 23.43], [1.81, 12.81, 2.02], [1.81, 8.5, 2.88], [3.64, 10.89, 3.6], [2.72, 13.33, 4.5], [2.71, 8.96, 5.34], [1.81, 11.39, 6.14], [1.82, 7.02, 7.0], [3.62, 9.45, 7.8], [2.72, 11.88, 8.63], [2.73, 7.52, 9.49], [1.82, 9.89, 10.51], [3.62, 12.33, 11.06], [5.57, 10.42, 12.24], [1.79, 12.47, 13.44], [2.67, 10.03, 13.97], [3.56, 7.59, 14.98], [3.6, 11.95, 15.87], [1.76, 9.54, 16.55], [2.7, 7.08, 17.44], [2.7, 11.46, 18.31], [3.6, 9.03, 19.14], [3.63, 13.4, 19.97], [1.81, 10.98, 20.83], [2.72, 8.56, 21.6], [2.72, 12.9, 22.46], [3.63, 10.53, 23.43], [4.54, 12.82, 2.02], [4.53, 8.5, 2.88], [6.37, 10.89, 3.6], [5.44, 13.33, 4.5], [5.45, 8.96, 5.32], [4.55, 11.39, 6.13], [4.56, 7.01, 7.0], [6.4, 9.44, 7.81], [5.47, 11.89, 8.59], [5.47, 7.5, 9.52], [4.53, 9.92, 10.12], [6.38, 12.43, 10.96], [6.57, 7.94, 12.1], [4.5, 12.56, 13.45], [5.34, 9.9, 14.46], [6.34, 7.54, 15.02], [6.36, 11.96, 15.85], [4.48, 9.51, 16.71], [5.44, 7.07, 17.47], [5.45, 11.46, 18.32], [6.35, 9.04, 19.14], [6.36, 13.41, 19.96], [4.54, 10.98, 20.84], [5.45, 8.57, 21.6], [5.45, 12.9, 22.46], [6.36, 10.53, 23.43], [3.76, 8.04, 12.14]], "top_of_the_easiest_route_A": [[-1.8, 7.96, 0.54], [-2.78, 10.48, 0.94], [-3.6, 8.12, 23.96], [-3.68, 12.5, 25.0], [1.83, 1.16, 0.54], [0.86, 3.67, 0.94], [0.04, 1.31, 23.96], [-0.04, 5.7, 25.0], [0.92, 7.96, 0.54], [-0.05, 10.48, 0.94], [-0.87, 8.12, 23.96], [-0.95, 12.5, 25.0], [3.65, 7.96, 0.54], [2.68, 10.48, 0.94], [1.86, 8.12, 23.96], [1.78, 12.5, 25.0], [6.38, 7.96, 0.54], [5.41, 10.48, 0.94], [4.58, 8.12, 23.96], [4.51, 12.5, 25.0], [-3.66, 12.82, 2.03], [-3.66, 8.51, 2.87], [-1.84, 10.9, 3.6], [-2.76, 13.34, 4.5], [-2.76, 8.97, 5.32], [-3.66, 11.41, 6.13], [-3.67, 7.02, 7.0], [-1.81, 9.46, 7.78], [-2.74, 11.92, 8.6], [-2.75, 7.49, 9.49], [-3.63, 9.88, 9.99], [-1.92, 12.32, 11.05], [-1.89, 7.98, 12.12], [-3.64, 12.61, 13.5], [-2.54, 9.91, 14.24], [-1.77, 7.54, 14.97], [-1.79, 11.92, 15.84], [-3.61, 9.5, 16.62], [-2.71, 7.08, 17.46], [-2.71, 11.45, 18.3], [-1.8, 9.03, 19.12], [-1.81, 13.4, 19.96], [-3.63, 10.97, 20.83], [-2.72, 8.56, 21.6], [-2.73, 12.9, 22.46], [-1.82, 10.53, 23.43], [-0.02, 6.01, 2.03], [-0.03, 1.7, 2.88], [1.8, 4.09, 3.6], [0.87, 6.53, 4.5], [0.86, 2.16, 5.32], [-0.04, 4.59, 6.15], [-0.04, 0.22, 7.02], [1.76, 2.64, 7.78], [0.86, 5.1, 8.61], [0.87, 0.72, 9.54], [0.01, 3.13, 10.5], [1.74, 5.71, 10.97], [1.78, 1.01, 12.13], [0.02, 5.6, 13.39], [0.81, 3.1, 14.2], [1.83, 0.76, 14.95], [1.83, 5.12, 15.84], [-0.02, 2.71, 16.59], [0.93, 0.27, 17.44], [0.92, 4.64, 18.3], [1.82, 2.22, 19.11], [1.83, 6.59, 19.96], [0.01, 4.16, 20.83], [0.92, 1.75, 21.59], [0.91, 6.09, 22.46], [1.82, 3.72, 23.43], [-0.93, 12.82, 2.03], [-0.93, 8.51, 2.87], [0.9, 10.9, 3.61], [-0.04, 13.34, 4.51], [-0.02, 8.98, 5.32], [-0.93, 11.4, 6.14], [-0.94, 7.04, 7.0], [0.87, 9.47, 7.88], [-0.03, 11.88, 8.67], [-0.06, 7.58, 9.51], [-0.94, 9.91, 10.46], [0.82, 12.33, 11.07], [0.89, 7.96, 12.15], [-0.97, 12.43, 13.4], [0.06, 9.92, 13.88], [0.91, 7.6, 14.97], [0.92, 11.9, 15.8], [-0.86, 9.51, 16.63], [0.02, 7.08, 17.47], [0.03, 11.45, 18.29], [0.93, 9.03, 19.12], [0.92, 13.39, 19.95], [-0.89, 10.97, 20.83], [0.01, 8.56, 21.6], [0.0, 12.9, 22.46], [0.9, 10.53, 23.43], [1.8, 12.81, 2.03], [1.8, 8.51, 2.87], [3.62, 10.9, 3.62], [2.69, 13.33, 4.51], [2.69, 8.98, 5.35], [1.79, 11.39, 6.16], [1.78, 7.05, 7.0], [3.6, 9.47, 7.9], [2.69, 11.87, 8.68], [2.7, 7.58, 9.52], [1.79, 9.92, 10.53], [3.58, 12.32, 11.07], [3.67, 7.96, 12.13], [1.79, 12.42, 13.4], [2.76, 9.93, 13.86], [3.66, 7.62, 14.97], [3.65, 11.91, 15.78], [1.82, 9.52, 16.56], [2.74, 7.09, 17.46], [2.75, 11.45, 18.28], [3.64, 9.03, 19.1], [3.65, 13.39, 19.96], [1.84, 10.97, 20.82], [2.74, 8.56, 21.6], [2.73, 12.9, 22.46], [3.63, 10.53, 23.42], [4.53, 12.81, 2.03], [4.52, 8.51, 2.88], [6.34, 10.9, 3.61], [5.42, 13.33, 4.5], [5.42, 8.97, 5.35], [4.52, 11.39, 6.17], [4.52, 7.05, 7.02], [6.33, 9.47, 7.89], [5.43, 11.87, 8.67], [5.43, 7.54, 9.56], [4.54, 9.92, 10.53], [6.32, 12.37, 11.06], [6.38, 7.92, 12.13], [4.56, 12.44, 13.4], [5.44, 9.93, 13.88], [6.36, 7.56, 14.94], [6.36, 11.94, 15.82], [4.55, 9.53, 16.56], [5.48, 7.08, 17.45], [5.47, 11.45, 18.29], [6.37, 9.03, 19.11], [6.38, 13.39, 19.96], [4.56, 10.97, 20.82], [5.46, 8.56, 21.59], [5.46, 12.9, 22.46], [6.36, 10.53, 23.43], [2.37, 3.58, 12.28]]}, "notes_on_the_results": {"doubts": ["For Mg as an interstitial, or on a site beside an interstitial Mo atom, at the boundary: its highest hop along [1-45] moves 3 atoms at once, by 7.5 Å in all, in a cell only 9.3 Å wide, so its barrier may depend on that width."]}, "run_times": ["search for forms and paths on the learned potential PET-MAD, 27 runs (127 to 151 atoms): 1 to 3,639 s each on 8 vCPUs (AMD EPYC, AMD EPYC 9755, Intel Xeon).", "search for forms and paths on the learned potential PET-MAD, 3 runs (149 to 151 atoms): 83 to 2,846 s each on 16 vCPUs (AMD EPYC, AMD EPYC 9755, Intel Xeon).", "force constants on the learned potential PET-MAD, from which DFT's optimiser starts, 32 runs (149 to 151 atoms): 38 to 328 s each on 8 vCPUs (AMD EPYC 9755).", "r²SCAN relaxations of forms, paths and saddles in the DFT code, 34 runs (149 to 151 atoms): 14 to 295 s each on one H100.", "r²SCAN single point, with a search for lower electronic states, in the DFT code, 31 runs (127 to 151 atoms): 32 to 65 s each on one H100.", "PBEsol stresses of the perfect crystal, for its lattice, in the DFT code (1 atoms): 5 s on 16 vCPUs (AMD EPYC).", "PBEsol single point, with a search for lower electronic states, in the DFT code, 14 runs (127 to 151 atoms): 20 to 33 s each on one H100.", "RPBE stresses of the perfect crystal, for its lattice, in the DFT code (1 atoms): 4 s on 16 vCPUs (AMD EPYC).", "RPBE single point, with a search for lower electronic states, in the DFT code, 14 runs (127 to 151 atoms): 19 to 30 s each on one H100.", "r²SCAN single point, with a search for lower electronic states, in the DFT code, 2 runs (128 to 150 atoms): 265 to 811 s each on 16 vCPUs (AMD EPYC).", "PBEsol single point, with a search for lower electronic states, in the DFT code, 2 runs (128 to 150 atoms): 143 to 310 s each on 16 vCPUs (AMD EPYC).", "RPBE single point, with a search for lower electronic states, in the DFT code, 2 runs (128 to 150 atoms): 108 to 314 s each on 16 vCPUs (AMD EPYC).", "r²SCAN relaxations of forms, paths and saddles in the DFT code, 5 runs (127 to 128 atoms): 361 to 1,379 s each on 8 vCPUs (AMD EPYC 9755)."]}